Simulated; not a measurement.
{"material": "Sr₀.₅Pb₀.₅Hf₀.₅Ti₀.₅O₃/SrTiO₃ on SrTiO₃(001)", "family": "junctions of perovskite oxides", "design": {"substrate": "SrTiO3", "face": "001", "first": "Sr0.5Pb0.5Hf0.5Ti0.5O3", "second": "SrTiO3"}, "junction": "Sr₀.₅Pb₀.₅Hf₀.₅Ti₀.₅O₃/SrTiO₃ on SrTiO₃(001)", "structure": "perovskite", "substrate": "SrTiO₃", "face": "(001)", "method": {"program": "dft", "version": "0.2.0 for most permittivities and relaxations of superlattices", "settings": "PAW at 520 eV. Each layer is relaxed in r²SCAN as a strained bulk crystal. Its band edges are those of a dielectric-dependent hybrid, which is PBE0 with its share of exact exchange set once to the inverse of the layer's electronic permittivity in r²SCAN. r²SCAN adds the shifts from a finer k-mesh and from spin–orbit coupling. The potentials at the atoms of an r²SCAN superlattice line up the two layers, whose middles are held while the interfaces relax, and the barriers are the mean of its two interfaces'."}, "check_against_measurements": {"summary": "The barrier for holes was compared with five measured junctions (Schafranek et al., 2011; Treske et al., 2015; Baniecki et al., 2017; Kim et al., 2019; Hoffmann et al., 2026), which are too few for a verdict. Two of the five are photoemission values that their authors think 0.3 and 0.4 eV too small, and two more junctions were left out since laboratories disagree. Its mean error was 0.58 eV in a value, more than the measured values' mean size of 0.34 eV, and 0.43 eV in a change between two junctions, which beats predicting no change (0.73 eV) only through one of the five. Two barriers calculated as 1.1 eV were measured as 0.16 and 0.30 eV, and one calculated as −0.54 eV as 0.15 eV. HSE06, which hadn't been chosen beforehand, did better on the same five, with 0.37 eV in a value and 0.16 eV in a change. The barrier for electrons did worse than predicting no change, with a mean error of 1.2 eV on six junctions, whose values were derived from valence offsets and gaps, or from tunnelling fits that their authors call underestimates (Kim et al., 2017 and 2019; Cho et al., 2021). Alloys and the gaps are unchecked.", "properties": {"barrier for holes": {"bar": "missed, with too few cases, an error in a change of 0.43 eV, against a bar of 0.35 and 0.73 for predicting no change, and an error in a value of 0.58 eV, against a bar of 0.17", "least_change_taken_as_resolved": "0.75 eV"}}, "failed": {"barrier for electrons": "an error in a change of 0.83 eV, against a bar of 0.13 and 0.27 for predicting no change"}}, "warnings": "An alloy is one small ordered cell, the interfaces are undoped, and the atoms don't vibrate. Whether a layer could be grown, or would relax its strain, separate or take another structure, is untested. Each bulk layer keeps a centre of inversion, so a ferroelectric is calculated unpolarised. The superlattice's free planes can polarise. In five junctions with a titanate, barring their moves in the plane changed the r²SCAN line-up by up to 0.05 eV. Relaxed in the DFT code's r²SCAN, eleven alloys' lattice constants lay from 0.1% below to 0.8% above the interpolated ones, so an alloy's strains can be out by that much. Two B cations in equal amounts are in rock-salt order, whose gap may be far from a random alloy's. The layers share an AO plane at one interface and a BO₂ plane at the other, and the barriers are the mean of the two. Those planes leave no charge even where the cations' valences differ, so any electron gas is left out.", "definitions": "The barrier for electrons is the second layer's conduction edge less the first's, and that for holes is the first's valence edge less the second's. Of the four methods, the last is the result, and the only one that the check against measurements speaks of. The substrate only sets the lattice in the plane. Strain is positive under tension, against a lattice that in an alloy is interpolated linearly between calculated ones.", "barriers_from_the_first_layer_into_the_second_eV": {"r²SCAN": {"electrons": -0.681, "holes": 0.585}, "HSE06": {"electrons": -0.741, "holes": 0.869}, "dielectric-dependent hybrid": {"electrons": -0.733, "holes": 0.796}, "that hybrid with spin–orbit coupling": {"electrons": -0.709, "holes": 0.802}}, "calculated_alignment": "staggered (type II)", "layers": [{"material": "Sr₀.₅Pb₀.₅Hf₀.₅Ti₀.₅O₃", "is_an_ordered_model_of_an_alloy": true, "strains_along_the_cell_vectors_in_the_plane_percent": [-2.57, -2.57], "principal_strains_in_the_plane_percent": [-2.57, -2.57], "strain_along_the_growth_percent": 2.64, "mean_bonds_A": {"Hf–O": 2.064, "Ti–O": 1.958}, "mean_B_O_B_angles_degrees": {"in the plane": 158.6, "across the plane": 180.0}, "electronic_permittivity_r2scan": 5.65, "share_of_exact_exchange": 0.177, "orbitals_of_the_edges_r2scan": {"valence": {"O 2p": 0.742, "Pb 6s": 0.254}, "conduction": {"O 2p": 0.029, "Hf 5d": 0.198, "Ti 3d": 0.758, "Pb 6p": 0.014}}, "gap_eV": {"r²SCAN": 2.401, "HSE06": 3.257, "dielectric-dependent hybrid": 3.395, "that hybrid with spin–orbit coupling": 3.354}, "structure_before_relaxing_A": {"symbols": ["O", "O", "O", "O", "O", "O", "O", "O", "O", "O", "O", "O", "Hf", "Ti", "Ti", "Hf", "Sr", "Pb", "Sr", "Pb"], "cell": [[5.524, 0.0, 0.0], [0.0, 5.524, 0.0], [0.0, 0.0, 8.145502]], "positions": [[1.2429, 1.5191, -0.203627], [4.0049, 1.2429, 0.203627], [1.5191, 4.2811, -0.203627], [4.2811, 4.0049, 0.203627], [0.276214, 0.0, 2.036375], [2.485786, 2.762, 2.036375], [1.5191, 1.2429, 4.276378], [4.2811, 1.5191, 3.869124], [1.2429, 4.0049, 4.276378], [4.0049, 4.2811, 3.869124], [-0.276214, 0.0, 6.109126], [3.038214, 2.762, 6.109126], [0.0, 0.0, 0.0], [2.762, 2.762, 0.0], [0.0, 0.0, 4.072751], [2.762, 2.762, 4.072751], [2.762, 0.0, 2.036375], [0.0, 2.762, 2.036375], [2.762, 0.0, 6.109126], [0.0, 2.762, 6.109126]]}, "structure_after_relaxing_A": {"symbols": ["O", "O", "O", "O", "O", "O", "O", "O", "O", "O", "O", "O", "Hf", "Ti", "Ti", "Hf", "Sr", "Pb", "Sr", "Pb"], "cell": [[5.524, 0.0, 0.0], [0.0, 5.524, 0.0], [-0.000401, -5.2e-05, 8.230517]], "positions": [[1.17476, 1.672047, 8.231044], [3.827953, 1.147862, 6e-05], [1.695646, 4.376086, 8.230457], [4.348838, 3.8519, -0.000527], [-0.000334, -0.000586, 2.099509], [2.76189, 2.762418, 2.015672], [1.613735, 1.066088, 4.114673], [4.4337, 1.586593, 4.115199], [1.089898, 3.937355, 4.115317], [3.909864, 4.45786, 4.115843], [5.523933, 0.000534, 6.131007], [2.761708, 2.76153, 6.214844], [0.0, 0.0, 0.0], [2.762, 2.762, 0.0], [-0.000201, -2.6e-05, 4.115258], [2.761799, 2.761974, 4.115258], [2.761909, -1.6e-05, 2.057845], [-0.000326, 2.762449, 2.057495], [2.76169, -3.7e-05, 6.172671], [-7.5e-05, 2.761499, 6.173022]]}}, {"material": "SrTiO₃", "is_an_ordered_model_of_an_alloy": false, "strains_along_the_cell_vectors_in_the_plane_percent": [0.0, 0.0], "principal_strains_in_the_plane_percent": [0.0, 0.0], "strain_along_the_growth_percent": -0.07, "mean_bonds_A": {"Ti–O": 1.955}, "mean_B_O_B_angles_degrees": {"in the plane": 174.8, "across the plane": 172.7}, "electronic_permittivity_r2scan": 5.65, "share_of_exact_exchange": 0.177, "orbitals_of_the_edges_r2scan": {"valence": {"O 2p": 0.995, "Ti 3d": 0.005}, "conduction": {"Ti 3d": 1.0}}, "gap_eV": {"r²SCAN": 2.306, "HSE06": 3.384, "dielectric-dependent hybrid": 3.457, "that hybrid with spin–orbit coupling": 3.447}, "structure_before_relaxing_A": {"symbols": ["O", "O", "O", "O", "O", "O", "O", "O", "O", "O", "O", "O", "Ti", "Ti", "Ti", "Ti", "Sr", "Sr", "Sr", "Sr"], "cell": [[5.524, 0.0, 0.0], [0.0, 5.524, 0.0], [0.0, 0.0, 7.812]], "positions": [[1.2429, 1.5191, -0.195303], [4.0049, 1.2429, 0.195303], [1.5191, 4.2811, -0.195303], [4.2811, 4.0049, 0.195303], [0.276196, 0.0, 1.953], [2.485804, 2.762, 1.953], [1.2429, 1.5191, 4.101303], [4.0049, 1.2429, 3.710697], [1.5191, 4.2811, 4.101303], [4.2811, 4.0049, 3.710697], [-0.276196, 0.0, 5.859], [3.038196, 2.762, 5.859], [0.0, 0.0, 0.0], [2.762, 2.762, 0.0], [0.0, 0.0, 3.906], [2.762, 2.762, 3.906], [2.762, 0.0, 1.953], [0.0, 2.762, 1.953], [2.762, 0.0, 5.859], [0.0, 2.762, 5.859]]}, "structure_after_relaxing_A": {"symbols": ["O", "O", "O", "O", "O", "O", "O", "O", "O", "O", "O", "O", "Ti", "Ti", "Ti", "Ti", "Sr", "Sr", "Sr", "Sr"], "cell": [[5.524, 0.0, 0.0], [0.0, 5.524, 0.0], [0.0, 0.0, 7.806598]], "positions": [[1.380011, 1.382032, 7.718395], [4.142011, 1.379968, 0.088204], [1.381989, 4.144032, 7.718395], [4.143989, 4.141968, 0.088204], [0.123908, 0.000296, 1.95165], [2.638092, 2.762296, 1.95165], [1.380011, 1.382032, 3.991503], [4.142011, 1.379968, 3.815095], [1.381989, 4.144032, 3.991503], [4.143989, 4.141968, 3.815095], [5.400092, -0.000296, 5.854949], [2.885908, 2.761704, 5.854949], [0.0, -0.0, -0.0], [2.762, 2.762, -0.0], [0.0, -0.0, 3.903299], [2.762, 2.762, 3.903299], [2.764419, -0.000317, 1.95165], [-0.002419, 2.761683, 1.95165], [2.759581, 0.000317, 5.854949], [0.002419, 2.762317, 5.854949]]}}], "superlattice": {"thicknesses_A": {"Sr₀.₅Pb₀.₅Hf₀.₅Ti₀.₅O₃": 22.6, "SrTiO₃": 25.4}, "atoms_held": [1, 3, 6, 8, 11, 14, 17, 20, 23, 26, 29, 31, 34, 36, 39, 42, 45, 48, 51, 53, 56, 59, 63, 66, 70, 73, 76, 79, 82, 85, 89, 92, 95, 98, 102, 105, 108, 111, 115, 118], "structure_before_relaxing_A": {"symbols": ["O", "O", "O", "O", "O", "O", "O", "O", "O", "O", "O", "O", "O", "O", "O", "O", "O", "O", "O", "O", "O", "O", "O", "O", "O", "O", "O", "O", "O", "O", "O", "O", "O", "Hf", "Hf", "Hf", "Ti", "Ti", "Ti", "Ti", "Ti", "Hf", "Hf", "Hf", "Sr", "Sr", "Sr", "Pb", "Pb", "Pb", "Sr", "Sr", "Pb", "Pb", "Pb", "O", "O", "O", "O", "O", "O", "O", "O", "O", "O", "O", "O", "O", "O", "O", "O", "O", "O", "O", "O", "O", "O", "O", "O", "O", "O", "O", "O", "O", "O", "O", "O", "O", "O", "O", "O", "O", "O", "O", "Ti", "Ti", "Ti", "Ti", "Ti", "Ti", "Ti", "Ti", "Ti", "Ti", "Ti", "Ti", "Ti", "Sr", "Sr", "Sr", "Sr", "Sr", "Sr", "Sr", "Sr", "Sr", "Sr", "Sr", "Sr", "Sr"], "cell": [[5.524, 0.0, 0.0], [0.0, 5.524, 0.0], [-0.001103, -0.000143, 48.005365]], "positions": [[1.175161, 1.672099, 0.000527], [1.17476, 1.672047, 8.231044], [1.174359, 1.671995, 16.461561], [3.827552, 1.14781, 8.230577], [3.827151, 1.147758, 16.461094], [1.694944, 4.375995, 48.005306], [1.695646, 4.376086, 8.230457], [1.695245, 4.376034, 16.460974], [4.348437, 3.851848, 8.22999], [4.348036, 3.851796, 16.460507], [5.523666, 5.523414, 2.099509], [5.523265, 5.523362, 10.330026], [5.522864, 5.52331, 18.560543], [2.76189, 2.762418, 2.015672], [2.761489, 2.762366, 10.246189], [2.761088, 2.762314, 18.476706], [1.613735, 1.066088, 4.114673], [1.613334, 1.066036, 12.34519], [1.612933, 1.065984, 20.575707], [4.4337, 1.586593, 4.115199], [4.433299, 1.586541, 12.345716], [4.432898, 1.586489, 20.576233], [1.089898, 3.937355, 4.115317], [1.089497, 3.937303, 12.345834], [1.089096, 3.937251, 20.576351], [3.909864, 4.45786, 4.115843], [3.909463, 4.457808, 12.34636], [3.909062, 4.457756, 20.576877], [-6.7e-05, 0.000534, 6.131007], [5.523532, 0.000482, 14.361524], [2.761708, 2.76153, 6.214844], [2.761307, 2.761478, 14.445361], [2.760906, 2.761426, 22.675878], [0.0, 0.0, 0.0], [5.523599, 5.523948, 8.230517], [5.523198, 5.523896, 16.461034], [2.761599, 2.761948, 8.230517], [2.761198, 2.761896, 16.461034], [5.523799, 5.523974, 4.115258], [5.523398, 5.523922, 12.345775], [5.522997, 5.52387, 20.576292], [2.761799, 2.761974, 4.115258], [2.761398, 2.761922, 12.345775], [2.760997, 2.76187, 20.576292], [2.761909, 5.523984, 2.057845], [2.761508, 5.523932, 10.288362], [2.761107, 5.52388, 18.518879], [5.523674, 2.762449, 2.057495], [5.523273, 2.762397, 10.288012], [5.522872, 2.762345, 18.518529], [2.76169, 5.523963, 6.172671], [2.761289, 5.523911, 14.403188], [-7.5e-05, 2.761499, 6.173022], [5.523524, 2.761447, 14.403539], [5.523123, 2.761395, 22.634056], [1.378908, 1.381889, 24.497368], [1.378908, 1.381889, 32.303966], [1.378908, 1.381889, 40.110564], [4.140908, 1.379825, 24.673775], [4.140908, 1.379825, 32.480373], [4.140908, 1.379825, 40.286971], [4.142011, 1.379968, 0.088204], [1.380886, 4.143889, 24.497368], [1.380886, 4.143889, 32.303966], [1.380886, 4.143889, 40.110564], [4.142886, 4.141825, 24.673775], [4.142886, 4.141825, 32.480373], [4.142886, 4.141825, 40.286971], [4.143989, 4.141968, 0.088204], [0.122805, 0.000153, 26.537221], [0.122805, 0.000153, 34.343819], [0.122805, 0.000153, 42.150417], [2.636989, 2.762153, 26.537221], [2.636989, 2.762153, 34.343819], [2.636989, 2.762153, 42.150417], [1.378908, 1.381889, 28.577074], [1.378908, 1.381889, 36.383672], [1.378908, 1.381889, 44.19027], [4.140908, 1.379825, 28.400666], [4.140908, 1.379825, 36.207264], [4.140908, 1.379825, 44.013862], [1.380886, 4.143889, 28.577074], [1.380886, 4.143889, 36.383672], [1.380886, 4.143889, 44.19027], [4.142886, 4.141825, 28.400666], [4.142886, 4.141825, 36.207264], [4.142886, 4.141825, 44.013862], [5.398989, 5.523561, 22.633922], [5.398989, 5.523561, 30.44052], [5.398989, 5.523561, 38.247118], [5.398989, 5.523561, 46.053716], [2.884805, 2.761561, 30.44052], [2.884805, 2.761561, 38.247118], [2.884805, 2.761561, 46.053716], [5.522897, 5.523857, 24.585571], [5.522897, 5.523857, 32.392169], [5.522897, 5.523857, 40.198767], [2.760897, 2.761857, 24.585571], [2.760897, 2.761857, 32.392169], [2.760897, 2.761857, 40.198767], [2.762, 2.762, -0.0], [5.522897, 5.523857, 28.48887], [5.522897, 5.523857, 36.295468], [5.522897, 5.523857, 44.102066], [2.760897, 2.761857, 28.48887], [2.760897, 2.761857, 36.295468], [2.760897, 2.761857, 44.102066], [2.763316, 5.52354, 26.537221], [2.763316, 5.52354, 34.343819], [2.763316, 5.52354, 42.150417], [5.520478, 2.76154, 26.537221], [5.520478, 2.76154, 34.343819], [5.520478, 2.76154, 42.150417], [2.758478, 0.000174, 22.633922], [2.758478, 0.000174, 30.44052], [2.758478, 0.000174, 38.247118], [2.758478, 0.000174, 46.053716], [0.001316, 2.762174, 30.44052], [0.001316, 2.762174, 38.247118], [0.001316, 2.762174, 46.053716]]}, "structure_after_relaxing_A": {"symbols": ["O", "O", "O", "O", "O", "O", "O", "O", "O", "O", "O", "O", "O", "O", "O", "O", "O", "O", "O", "O", "O", "O", "O", "O", "O", "O", "O", "O", "O", "O", "O", "O", "O", "Hf", "Hf", "Hf", "Ti", "Ti", "Ti", "Ti", "Ti", "Hf", "Hf", "Hf", "Sr", "Sr", "Sr", "Pb", "Pb", "Pb", "Sr", "Sr", "Pb", "Pb", "Pb", "O", "O", "O", "O", "O", "O", "O", "O", "O", "O", "O", "O", "O", "O", "O", "O", "O", "O", "O", "O", "O", "O", "O", "O", "O", "O", "O", "O", "O", "O", "O", "O", "O", "O", "O", "O", "O", "O", "O", "Ti", "Ti", "Ti", "Ti", "Ti", "Ti", "Ti", "Ti", "Ti", "Ti", "Ti", "Ti", "Ti", "Sr", "Sr", "Sr", "Sr", "Sr", "Sr", "Sr", "Sr", "Sr", "Sr", "Sr", "Sr", "Sr"], "cell": [[5.524, 0.0, 0.0], [0.0, 5.524, 0.0], [-0.001103, -0.000143, 48.005365]], "positions": [[1.165326, 1.679185, -0.02282], [1.17476, 1.672047, 8.231044], [1.174173, 1.672882, 16.45027], [3.827552, 1.14781, 8.230577], [3.828526, 1.151106, 16.465013], [1.689254, 4.370208, 48.014979], [1.695646, 4.376086, 8.230457], [1.694652, 4.37729, 16.45239], [4.348437, 3.851848, 8.22999], [4.343432, 3.856721, 16.464088], [5.556224, 5.529107, 2.144608], [5.523265, 5.523362, 10.330026], [5.546097, 5.518524, 18.561239], [2.721036, 2.7617, 2.042488], [2.761489, 2.762366, 10.246189], [2.737004, 2.761847, 18.467987], [1.6181, 1.065932, 4.150539], [1.613334, 1.066036, 12.34519], [1.617081, 1.061631, 20.597642], [4.432225, 1.5804, 4.127007], [4.433299, 1.586541, 12.345716], [4.446193, 1.598245, 20.551464], [1.097197, 3.939245, 4.151569], [1.089497, 3.937303, 12.345834], [1.082798, 3.930804, 20.603958], [3.917536, 4.452713, 4.128059], [3.909463, 4.457808, 12.34636], [3.902959, 4.466504, 20.553268], [-0.006344, 0.004361, 6.143697], [5.523532, 0.000482, 14.361524], [2.770993, 2.761937, 6.228722], [2.761307, 2.761478, 14.445361], [2.8223, 2.75946, 22.637826], [-5.7e-05, 0.001583, 0.069139], [5.523599, 5.523948, 8.230517], [5.524018, 5.525726, 16.461716], [2.761599, 2.761948, 8.230517], [2.759728, 2.763872, 16.451537], [5.529094, 5.521497, 4.146499], [5.523398, 5.523922, 12.345775], [5.518715, 5.524547, 20.58172], [2.765227, 2.758882, 4.133882], [2.761398, 2.761922, 12.345775], [2.762729, 2.76182, 20.553953], [2.762592, 5.517425, 2.094334], [2.761508, 5.523932, 10.288362], [2.759362, 5.528091, 18.513567], [5.547557, 2.757694, 2.075145], [5.523273, 2.762397, 10.288012], [5.534523, 2.769343, 18.517664], [2.763701, 5.519359, 6.18409], [2.761289, 5.523911, 14.403188], [-0.003342, 2.75514, 6.184273], [5.523524, 2.761447, 14.403539], [5.513334, 2.75677, 22.638493], [1.32917, 1.42825, 24.561437], [1.378908, 1.381889, 32.303966], [1.357162, 1.403174, 40.109071], [4.075457, 1.310121, 24.657371], [4.140908, 1.379825, 32.480373], [4.119754, 1.359007, 40.266015], [3.825743, 1.146623, 0.065896], [1.450072, 4.211695, 24.558354], [1.380886, 4.143889, 32.303966], [1.400729, 4.165602, 40.111356], [4.193137, 4.091383, 24.66062], [4.142886, 4.141825, 32.480373], [4.163806, 4.122198, 40.267869], [4.362904, 3.838608, 0.050102], [0.08738, -0.002274, 26.541489], [0.122805, 0.000153, 34.343819], [0.095785, 0.003828, 42.129112], [2.673668, 2.760199, 26.544739], [2.636989, 2.762153, 34.343819], [2.664335, 2.760379, 42.133001], [1.395038, 1.366455, 28.566741], [1.378908, 1.381889, 36.383672], [1.440213, 1.325056, 44.13015], [4.156125, 1.392082, 28.421274], [4.140908, 1.379825, 36.207264], [4.201157, 1.44379, 44.019675], [1.370266, 4.128086, 28.567227], [1.380886, 4.143889, 36.383672], [1.322387, 4.085784, 44.125523], [4.131626, 4.151507, 28.421847], [4.142886, 4.141825, 36.207264], [4.083123, 4.203098, 44.014697], [5.471961, 5.524839, 22.59859], [5.409069, 5.523057, 30.443624], [5.398989, 5.523561, 38.247118], [5.457439, 5.520108, 46.006505], [2.876934, 2.760659, 30.444029], [2.884805, 2.761561, 38.247118], [2.823396, 2.764848, 46.042809], [5.533697, 5.519841, 24.573828], [5.522897, 5.523857, 32.392169], [5.519107, 5.525908, 40.18318], [2.765286, 2.757951, 24.606067], [2.760897, 2.761857, 32.392169], [2.763842, 2.763361, 40.194146], [2.768948, 2.761564, 0.030166], [5.522036, 5.519482, 28.486167], [5.522897, 5.523857, 36.295468], [5.523281, 5.525778, 44.065751], [2.766736, 2.757593, 28.499378], [2.760897, 2.761857, 36.295468], [2.755063, 2.763743, 44.092938], [2.762898, 5.516465, 26.55063], [2.763316, 5.52354, 34.343819], [2.758533, 5.528487, 42.125853], [5.526866, 2.754058, 26.541796], [5.520478, 2.76154, 34.343819], [5.523556, 2.766562, 42.124528], [2.764666, -0.00308, 22.66521], [2.759713, -0.002786, 30.443195], [2.758478, 0.000174, 38.247118], [2.763719, 0.004822, 45.985794], [0.002579, 2.759113, 30.441659], [0.001316, 2.762174, 38.247118], [-0.005298, 2.766905, 45.975164]]}}, "run_times": ["r²SCAN relaxation of a strained layer in the DFT code, 2 runs (20 atoms): 69 to 103 s each on 16 vCPUs (AMD EPYC, Intel Xeon).", "r²SCAN bands and permittivity of a strained layer in the DFT code (20 atoms): 109 s on 16 vCPUs (AMD EPYC).", "r²SCAN, HSE06, dielectric-dependent hybrid and spin–orbit levels of a strained layer in the DFT code, 2 runs (20 atoms): 81 to 213 s each on 16 vCPUs (AMD EPYC).", "r²SCAN relaxation of a strained layer in the DFT code, 2 runs (20 atoms): 23 to 38 s each on 16 vCPUs (AMD EPYC).", "r²SCAN bands and permittivity of a strained layer in the DFT code (20 atoms): 263 s on 16 vCPUs (AMD EPYC).", "r²SCAN relaxation of the superlattice (120 atoms): 477 s on 16 vCPUs (Intel Xeon)."]}